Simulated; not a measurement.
{"subject": "A step of wet etching: the Si–C bond of SiF₃–CH₂Cl, attacked in water by HF, with 3 further water molecules", "context": "The cluster is a free molecule that stands for one site of a low-k film, as made or after a plasma, with no lattice to hold it. The etchant is met in dilute HF. Clusters and etchants are crossed systematically, so this needn't be a workable etch, and one step's rate isn't a film's etch rate.", "cluster_smiles": "F[Si:1](F)(F)[CH2:2]Cl", "etchant_smiles": "[FH:3]", "numbered_atoms": "1 is the centre, 2 leaves it, and 3 or an atom like it attacks. Protons on N, O, S and halogens are free to move, so the names are of the starting forms.", "total_charge": 0, "method": {"search": "A learned potential (OrbMol-v2), with a correction for the solvent that we fitted to DFT, searched at random for the complexes, intermediates and saddles, with protons passing directly or by way of the other molecules. It kept only paths on which the named etchant breaks the named bond, though a water may bind the centre too, and which leave the cluster's other bonds whole. So an attack by another of the molecules, on another bond or on a capping group may be faster. Most of that search ran on a quicker network that we taught to copy the potential, which then refined the lowest. All structures are closed shells, so no path by way of radicals, or of the solid's own electrons and holes, was searched.", "structures_and_vibrations": "B3LYP-D4 in PySCF, in a C-PCM continuum of water with SMD's radii (but at least 2 Å for metals), then converged the lowest candidates, followed each saddle downhill to both its ends by relaxations in short steps, and gave the vibrations, by differences of its forces. Its basis is def2-SVP on H to F, and def2-TZVP on heavier atoms without the main groups' f functions, with diffuse functions on N, chalcogens and halogens. Every structure, vibration and energy here is from DFT or beyond. ", "energies": "Final energies are single points by PySCF, in the def2-TZVPD basis with density fitting, in SMD's continuum of water at 25 °C, with SMD18's radii for Br and I and at least 2 Å for each metal. Elements past Kr have def2's scalar-relativistic core potentials, and there is no other relativity, no spin–orbit coupling and no counterpoise correction. The second continuum is C-PCM, with 1.2 times the van der Waals radii (1.32 Å for H, and at least 2.4 Å for metals) and no surface tensions. The values in a vacuum are on the same structures. There most ions with two or more negative charges don't bind their last electrons, which only the basis holds in. CCSD(T) is a composite estimate of its basis limit in a vacuum, with ωB97M-V's solvation energy added: Hartree–Fock in quadruple zeta, MP2's correlation extrapolated from triple and quadruple zeta (both by PySCF), and Psi4's DLPNO-CCSD(T) less its local MP2 in triple zeta, with its normal cut-offs, but for a tight one on pairs and looser ones on triples. The bases are jun-cc-pV(n+d)Z for H, B to F and Al to Cl, cc-pwCVnZ for the d block, and aug-cc-pwCVnZ less its highest diffuse shell for the heavier p block, with core potentials from Cu on. The d block's outer cores and the heavier p block's d shells are correlated, and other cores are frozen. On 14 small reactions of ours, the local approximation was 0.014 eV (0.6% of their mean size) from canonical CCSD(T) on average, and at most 0.04 eV (3%), and bound every complex a little too weakly.", "charges_and_bond_orders": "Charges, Wiberg's bond orders (both in intrinsic atomic orbitals) and frontier levels are ωB97M-V's in SMD. Atoms are numbered by their lines in that point's own structure, and angles are in degrees.", "free_energies": "A free energy adds to each method's energy the zero-point and thermal terms of a rigid rotor and harmonic oscillator, with Grimme's free-rotor entropy for soft modes, at 1 mol/L. Each state is the lowest arrangement that was found for it, with no symmetry number or entropy of conformers, so values are for one bond. Changes of conformer and of hydrogen bonds, the moves of protons away from an intermediate's centre or within the reactants' and products' complexes, and a metal's uptake of water are all taken to be fast.", "barriers_and_rates": "The barrier is the largest rise in free energy along the path, from the separate reactants, their complex, or any intermediate that is reached before that rise's top. B3LYP-D4, with estimated thermal terms, judges which minima off the path are so reached. But where such a minimum seemed deep enough to raise the barrier, and its way in lay within about 30 kJ/mol of that top, ωB97M-V at 25 °C settles it for all methods. Every method's barrier is along the path that is lowest by ωB97M-V, which needn't be its own lowest. Rates are Eyring's, with no tunnelling or recrossing. The continuum is that of pure water at 25 °C at every temperature, which is a rough stand-in for a hot or concentrated bath, and its own entropy is counted in the energy. Bringing molecules together costs a gas's entropy here, so a barrier from the separate reactants probably grows too fast with temperature, by roughly 15 kJ/mol in 100 K, and these rates give no reliable activation energy."}, "known_errors": "These calculations missed their check against measurements, in every method. On 31 measured rates of molecules in water, ωB97M-V's barriers are 13 kJ/mol (17%) off on average, which is over a hundredfold in rate. It orders 49 of 53 clearly different pairs of molecules' rates rightly, but its differences are about as far off as the measured ones are large. Against 19 etch rates of Si, Ge and their compounds, each taken as one site's barrier, it's 27 kJ/mol (30%) off, and orders only 16 of 21 clear pairs rightly, so it doesn't predict selectivities. Its 22 activation energies are 30 kJ/mol (51%) too low on average. No molecule tested an oxidation, fluoride's attack on Si, or any bond of Si or Ge but Si–O, and nothing tested HfO₂, ZrO₂, a low-k film or any III–V compound but AlN. In our own tests, three new searches in place of the one, with an earlier and less thorough way of following them up, moved 102 barriers by 4 kJ/mol (6%) on average, 13 of them by over 10, and by at most 26. Converging and vibrating the structures again in a triple-zeta basis on every atom moved 21 smaller cases' barriers by 1.2 kJ/mol (1.4%) on average, and by at most 4. The forces leave out the grid's response. Adding it, on a finer grid, moved 34 structures' free energies by 0.3 kJ/mol on average (0.4% of a typical barrier), and by at most 3.", "separate_reactants": {"about": "The zero of every level is the cluster alone at 1 mol/L, and the etchant together with its waters at 1 mol/L, each in the continuum.", "cluster": {"centre": "Si2", "centre's_charge": 2.05, "centre's_neighbours": [{"atoms": "Si2–C5", "group": "CH₂(Cl), which leaves", "length_ang": 1.841, "bond_order": 0.79, "charge": -0.74}, {"atoms": "Si2–F1", "group": "F", "length_ang": 1.59, "bond_order": 0.67, "charge": -0.57, "hydrogen_bonds_accepted": 0, "angle_from_the_leaving_atom": 112}, {"atoms": "Si2–F3", "group": "F", "length_ang": 1.59, "bond_order": 0.66, "charge": -0.56, "hydrogen_bonds_accepted": 0, "angle_from_the_leaving_atom": 111}, {"atoms": "Si2–F4", "group": "F", "length_ang": 1.59, "bond_order": 0.67, "charge": -0.57, "hydrogen_bonds_accepted": 0, "angle_from_the_leaving_atom": 112}], "highest_filled_eV": -10.982, "lowest_empty_eV": 0.778}, "etchant_with_its_waters": {"molecules": "HF + 3 H₂O", "highest_filled_eV": -11.694}}, "mechanism": "associative: the centre takes a new group, and the bond breaks afterwards", "lowest_path_found": [{"point": "the reactants' complex", "molecules": "SiCH₂ClF₃ + HF + 3 H₂O", "free_energy_at_25_C_kJ_per_mol": {"ωB97M-V": 27.7, "PBE0-D3(BJ)": 28.7, "r²SCAN-D4": 25.2, "LC-ωPBE-D3(BJ)": 29.0, "CCSD(T)": 31.4, "ωB97M-V in C-PCM": 33.9}, "energy_without_thermal_terms_by_ωB97M-V_kJ_per_mol": -20.0, "centre": "Si2", "centre's_charge": 2.03, "centre's_neighbours": [{"atoms": "Si2–C5", "group": "CH₂(Cl), which leaves", "length_ang": 1.842, "bond_order": 0.79, "charge": -0.72}, {"atoms": "Si2–F1", "group": "F", "length_ang": 1.594, "bond_order": 0.66, "charge": -0.57, "hydrogen_bonds_accepted": 0, "angle_from_the_leaving_atom": 111}, {"atoms": "Si2–F3", "group": "F", "length_ang": 1.589, "bond_order": 0.66, "charge": -0.56, "hydrogen_bonds_accepted": 0, "angle_from_the_leaving_atom": 112}, {"atoms": "Si2–F4", "group": "F", "length_ang": 1.589, "bond_order": 0.67, "charge": -0.56, "hydrogen_bonds_accepted": 0, "angle_from_the_leaving_atom": 114}], "imaginary_modes_counted_as_real_per_cm": ["19i"]}, {"point": "saddle 1", "what": "Between the two ends of its descents, Si2–F7 forms, Si2–O10 forms and H15 moves from F7 to O8.", "unstable_mode_per_cm": "99i", "that_mode_mostly_changes": ["Si2–F7"], "free_energy_at_25_C_kJ_per_mol": {"ωB97M-V": 54.8, "PBE0-D3(BJ)": 66.6, "r²SCAN-D4": 55.3, "LC-ωPBE-D3(BJ)": 61.8, "CCSD(T)": 64.8, "ωB97M-V in C-PCM": 64.1}, "energy_without_thermal_terms_by_ωB97M-V_kJ_per_mol": -0.3, "centre": "Si2", "centre's_charge": 1.91, "centre's_neighbours": [{"atoms": "Si2–C5", "group": "CH₂(Cl), which leaves", "length_ang": 1.891, "bond_order": 0.76, "charge": -0.68}, {"atoms": "Si2–F1", "group": "F", "length_ang": 1.64, "bond_order": 0.58, "charge": -0.61, "hydrogen_bonds_accepted": 0, "angle_from_the_leaving_atom": 101}, {"atoms": "Si2–F3", "group": "F", "length_ang": 1.645, "bond_order": 0.58, "charge": -0.58, "hydrogen_bonds_accepted": 1, "angle_from_the_leaving_atom": 150}, {"atoms": "Si2–F4", "group": "F", "length_ang": 1.631, "bond_order": 0.59, "charge": -0.6, "hydrogen_bonds_accepted": 0, "angle_from_the_leaving_atom": 104}, {"atoms": "Si2–F7", "group": "FH", "length_ang": 2.412, "bond_order": 0.13, "charge": -0.55, "hydrogen_bonds_accepted": 0, "angle_from_the_leaving_atom": 79}, {"atoms": "Si2–O10", "group": "OH₂", "length_ang": 2.055, "bond_order": 0.3, "charge": -0.69, "hydrogen_bonds_accepted": 0, "angle_from_the_leaving_atom": 82}], "other_changing_bonds": [{"atoms": "F7–H15", "length_ang": 1.048, "bond_order": 0.51}, {"atoms": "O8–H15", "length_ang": 1.34, "bond_order": 0.31}]}, {"point": "intermediate 1", "what": "an adduct", "molecules": "SiCH₄OClF₄⁻ + H₃O⁺ + H₂O", "free_energy_at_25_C_kJ_per_mol": {"ωB97M-V": 22.6, "PBE0-D3(BJ)": 35.0, "r²SCAN-D4": 20.1, "LC-ωPBE-D3(BJ)": 28.1, "CCSD(T)": 35.8, "ωB97M-V in C-PCM": 39.2}, "energy_without_thermal_terms_by_ωB97M-V_kJ_per_mol": -40.1, "centre": "Si2", "centre's_charge": 1.9, "centre's_neighbours": [{"atoms": "Si2–C5", "group": "CH₂(Cl), which leaves", "length_ang": 1.914, "bond_order": 0.69, "charge": -0.68}, {"atoms": "Si2–F1", "group": "F", "length_ang": 1.684, "bond_order": 0.53, "charge": -0.64, "hydrogen_bonds_accepted": 0, "angle_from_the_leaving_atom": 97}, {"atoms": "Si2–F3", "group": "F", "length_ang": 1.686, "bond_order": 0.52, "charge": -0.64, "hydrogen_bonds_accepted": 0, "angle_from_the_leaving_atom": 96}, {"atoms": "Si2–F4", "group": "F", "length_ang": 1.709, "bond_order": 0.49, "charge": -0.61, "hydrogen_bonds_accepted": 1, "angle_from_the_leaving_atom": 99}, {"atoms": "Si2–F7", "group": "F", "length_ang": 1.75, "bond_order": 0.45, "charge": -0.59, "hydrogen_bonds_accepted": 1, "angle_from_the_leaving_atom": 94}, {"atoms": "Si2–O10", "group": "OH₂", "length_ang": 2.035, "bond_order": 0.32, "charge": -0.67, "hydrogen_bonds_accepted": 0, "angle_from_the_leaving_atom": 177}], "imaginary_modes_counted_as_real_per_cm": ["3i"]}, {"point": "saddle 2", "what": "Between the two ends of its descents, Si2–C5 breaks and H14 moves from O8 to C5.", "unstable_mode_per_cm": "1251i", "that_mode_mostly_changes": ["C5–H14", "O8–H14"], "free_energy_at_25_C_kJ_per_mol": {"ωB97M-V": 124.6, "PBE0-D3(BJ)": 133.0, "r²SCAN-D4": 111.8, "LC-ωPBE-D3(BJ)": 133.5, "CCSD(T)": 139.9, "ωB97M-V in C-PCM": 137.3}, "energy_without_thermal_terms_by_ωB97M-V_kJ_per_mol": 62.6, "centre": "Si2", "centre's_charge": 1.99, "centre's_neighbours": [{"atoms": "Si2–C5", "group": "CH₂(Cl), which leaves", "length_ang": 2.36, "bond_order": 0.3, "charge": -0.72}, {"atoms": "Si2–F1", "group": "F", "length_ang": 1.663, "bond_order": 0.54, "charge": -0.63, "hydrogen_bonds_accepted": 0, "angle_from_the_leaving_atom": 81}, {"atoms": "Si2–F3", "group": "F", "length_ang": 1.659, "bond_order": 0.56, "charge": -0.62, "hydrogen_bonds_accepted": 0, "angle_from_the_leaving_atom": 84}, {"atoms": "Si2–F4", "group": "F", "length_ang": 1.661, "bond_order": 0.54, "charge": -0.62, "hydrogen_bonds_accepted": 0, "angle_from_the_leaving_atom": 92}, {"atoms": "Si2–F7", "group": "F", "length_ang": 1.658, "bond_order": 0.56, "charge": -0.63, "hydrogen_bonds_accepted": 0, "angle_from_the_leaving_atom": 175}, {"atoms": "Si2–O10", "group": "OH₂", "length_ang": 1.877, "bond_order": 0.41, "charge": -0.68, "hydrogen_bonds_accepted": 0, "angle_from_the_leaving_atom": 88}], "other_changing_bonds": [{"atoms": "C5–H14", "length_ang": 1.462, "bond_order": 0.35}, {"atoms": "O8–H14", "length_ang": 1.182, "bond_order": 0.46}]}, {"point": "the products' complex", "molecules": "SiHOF₄⁻ + CH₃Cl + H₃O⁺ + H₂O", "free_energy_at_25_C_kJ_per_mol": {"ωB97M-V": -90.8, "PBE0-D3(BJ)": -84.4, "r²SCAN-D4": -98.5, "LC-ωPBE-D3(BJ)": -87.5, "CCSD(T)": -87.0, "ωB97M-V in C-PCM": -82.2}, "energy_without_thermal_terms_by_ωB97M-V_kJ_per_mol": -151.8, "centre": "Si2", "centre's_charge": 2.06, "centre's_neighbours": [{"atoms": "Si2–C5", "group": "CH₃(Cl), which leaves", "length_ang": 4.025, "bond_order": 0, "charge": -0.43}, {"atoms": "Si2–F1", "group": "F", "length_ang": 1.63, "bond_order": 0.6, "charge": -0.6, "hydrogen_bonds_accepted": 0}, {"atoms": "Si2–F3", "group": "F", "length_ang": 1.685, "bond_order": 0.53, "charge": -0.64, "hydrogen_bonds_accepted": 0}, {"atoms": "Si2–F4", "group": "F", "length_ang": 1.63, "bond_order": 0.6, "charge": -0.6, "hydrogen_bonds_accepted": 0}, {"atoms": "Si2–F7", "group": "F", "length_ang": 1.697, "bond_order": 0.5, "charge": -0.62, "hydrogen_bonds_accepted": 1}, {"atoms": "Si2–O9", "group": "OH", "length_ang": 1.678, "bond_order": 0.66, "charge": -0.85, "hydrogen_bonds_accepted": 1}]}], "barrier": {"at_25_C_kJ_per_mol": {"ωB97M-V": 124.6, "PBE0-D3(BJ)": 133.0, "r²SCAN-D4": 111.8, "LC-ωPBE-D3(BJ)": 133.5, "CCSD(T)": 139.9, "ωB97M-V in C-PCM": 137.3}, "range_over_the_methods_kJ_per_mol": 28.1, "that_range_as_percent_of_ωB97M-V's_barrier": 23, "by_ωB97M-V_it_runs": "from the separate reactants to saddle 2", "its_parts_by_ωB97M-V_kJ_per_mol": {"energy_in_a_vacuum": 177.9, "the_continuum": -115.3, "zero_point_energy": 5.5, "thermal_enthalpy": -3.1, "minus_T_times_entropy": 59.5}, "the_same_rise_by_the_structures'_B3LYP-D4_kJ_per_mol": 146.2}, "rates": [{"celsius": 25, "barrier_by_ωB97M-V_kJ_per_mol": 124.6, "log10_of_the_rate_per_second_with_1_mol_per_L_of_etchant": {"ωB97M-V": -9.0, "PBE0-D3(BJ)": -10.5, "r²SCAN-D4": -6.8, "LC-ωPBE-D3(BJ)": -10.6, "CCSD(T)": -11.7, "ωB97M-V in C-PCM": -11.3}, "log10_of_the_dilute_rate_constant_from_the_separate_reactants_by_ωB97M-V_L_per_mol_s": -9.0}, {"celsius": 80, "barrier_by_ωB97M-V_kJ_per_mol": 135.6, "log10_of_the_rate_per_second_with_1_mol_per_L_of_etchant": {"ωB97M-V": -7.2, "PBE0-D3(BJ)": -8.4, "r²SCAN-D4": -5.3, "LC-ωPBE-D3(BJ)": -8.5, "CCSD(T)": -9.5, "ωB97M-V in C-PCM": -9.1}}], "other_minima": [{"point": "intermediate 2", "what": "an adduct", "molecules": "SiCH₂ClF₄⁻ + H₃O⁺ + 2 H₂O", "free_energy_at_25_C_kJ_per_mol": {"ωB97M-V": 8.1, "PBE0-D3(BJ)": 11.1, "r²SCAN-D4": 5.1, "LC-ωPBE-D3(BJ)": 10.5, "CCSD(T)": 15.4, "ωB97M-V in C-PCM": 20.9}, "energy_without_thermal_terms_by_ωB97M-V_kJ_per_mol": -52.4, "centre": "Si2", "centre's_charge": 1.97, "centre's_neighbours": [{"atoms": "Si2–C5", "group": "CH₂(Cl), which leaves", "length_ang": 1.889, "bond_order": 0.72, "charge": -0.71}, {"atoms": "Si2–F1", "group": "F", "length_ang": 1.633, "bond_order": 0.62, "charge": -0.59, "hydrogen_bonds_accepted": 0, "angle_from_the_leaving_atom": 122}, {"atoms": "Si2–F3", "group": "F", "length_ang": 1.738, "bond_order": 0.47, "charge": -0.6, "hydrogen_bonds_accepted": 1, "angle_from_the_leaving_atom": 93}, {"atoms": "Si2–F4", "group": "F", "length_ang": 1.69, "bond_order": 0.52, "charge": -0.64, "hydrogen_bonds_accepted": 0, "angle_from_the_leaving_atom": 92}, {"atoms": "Si2–F7", "group": "F", "length_ang": 1.652, "bond_order": 0.58, "charge": -0.59, "hydrogen_bonds_accepted": 1, "angle_from_the_leaving_atom": 119}]}], "net_reaction": {"about": "That bond's reaction with the neutral reagent, between separate molecules in the continuum with no explicit water, each at 1 mol/L but for water, which is pure. Against eight measured equilibria, ωB97M-V's net reactions are 28 kJ/mol (109%) too favourable for the four in which HF replaces a borate's OH, and 6 (47%) off on average for the rest. Against the NBS tables (Wagman et al., J. Phys. Chem. Ref. Data 11, Suppl. 2, 1982), ωB97M-V in SMD hydrates a lone HF 14 kJ/mol (43%) too weakly, and a water 4 kJ/mol (16%) too strongly, which by itself makes the side with HF too high.", "smiles": "F + F[Si](F)(F)CCl >> CCl + F[Si](F)(F)F", "free_energy_at_25_C_kJ_per_mol": {"ωB97M-V": -122.6, "PBE0-D3(BJ)": -117.0, "r²SCAN-D4": -130.0, "LC-ωPBE-D3(BJ)": -116.0, "CCSD(T)": -127.7, "ωB97M-V in C-PCM": -127.8}, "energy_without_thermal_terms_by_ωB97M-V_kJ_per_mol": -120.0}, "other_saddles_or_held_points": {"about": "These are the structures' own B3LYP-D4 energies, with no thermal terms, above the reactants' complex. None is on the paths above.", "list": [{"between": ["the reactants' complex", "intermediate 2"], "is_a_saddle": true, "energy_kJ_per_mol": 4.6, "changing_bonds_ang": ["Si–F 2.48", "F–H 1.14", "O–H 1.21"]}, {"between": ["the products' complex", "intermediate 2"], "is_a_saddle": true, "energy_kJ_per_mol": 113.8, "changing_bonds_ang": ["Si–C 2.23", "Si–O 1.93", "C–H 1.44", "O–H 1.19"]}]}, "starts_in_the_search": 8655, "series": ["SiF₃ bound to an organic group, in which what changes is the group that leaves", "SiF₃–CH₂Cl with each etchant"], "structures_ang": {"the separate cluster": ["F 0.837 0.939 1.628", "Si 0.497 -0.280 0.665", "F 1.878 -0.973 0.290", "F -0.324 -1.328 1.534", "C -0.419 0.250 -0.841", "Cl -1.988 1.020 -0.369", "H 0.161 0.984 -1.419", "H -0.643 -0.610 -1.489"], "the reactants' complex": ["F -1.949 -3.244 -1.053", "Si -1.121 -1.884 -1.126", "F 0.053 -2.150 -2.164", "F -2.115 -0.818 -1.759", "C -0.494 -1.414 0.541", "Cl -1.886 -1.136 1.666", "F 0.394 0.846 -1.804", "O -0.841 2.183 -0.227", "O 0.847 1.815 1.813", "O 2.506 0.548 0.001", "H 0.101 -0.494 0.510", "H 0.124 -2.220 0.960", "H -0.169 1.418 -1.159", "H -1.721 1.815 -0.051", "H -0.315 2.068 0.616", "H 0.548 1.205 2.505", "H 1.503 1.303 1.279", "H 2.682 -0.389 0.180", "H 1.854 0.546 -0.728"], "saddle 1": ["F -0.832 0.625 1.263", "Si -0.201 1.082 -0.180", "F 1.278 0.448 0.166", "F 0.089 2.652 0.153", "C -1.747 1.131 -1.267", "Cl -3.319 1.076 -0.368", "F -0.443 -1.253 -0.734", "O 0.261 -2.775 0.966", "O 1.934 -1.223 2.354", "O 0.730 1.251 -2.005", "H -1.755 2.081 -1.820", "H -1.771 0.310 -1.990", "H -0.495 -3.053 1.507", "H 0.434 1.917 -2.650", "H -0.144 -1.921 0.016", "H 1.606 -0.930 3.219", "H 1.806 -0.457 1.764", "H 0.868 -2.266 1.577", "H 1.701 1.306 -1.971"], "intermediate 1": ["F 0.773 1.559 2.102", "Si 0.438 0.158 1.231", "F 0.535 -0.777 2.630", "F 0.774 0.980 -0.230", "C -1.469 0.326 1.221", "Cl -2.108 1.940 0.645", "F 0.426 -1.331 0.312", "O -0.485 0.760 -2.580", "O -0.738 -1.601 -1.934", "O 2.452 -0.127 1.203", "H -1.873 0.207 2.235", "H -1.953 -0.418 0.576", "H -1.331 1.236 -2.627", "H -0.052 1.054 -1.745", "H 2.941 0.574 0.739", "H -0.675 -0.581 -2.302", "H -0.233 -2.186 -2.527", "H 2.846 -0.189 2.090", "H -0.268 -1.583 -1.040"], "saddle 2": ["F -1.045 1.607 -1.956", "Si -0.615 1.558 -0.351", "F -2.089 2.102 0.182", "F -0.074 1.250 1.189", "C -1.719 -0.523 -0.484", "Cl -1.113 -1.639 -1.810", "F 0.122 3.042 -0.402", "O -0.113 -1.355 1.390", "O 2.367 -0.578 0.854", "O 0.944 0.708 -0.959", "H -2.456 0.117 -0.974", "H -2.338 -1.159 0.172", "H 0.863 -1.159 1.279", "H -0.742 -0.773 0.576", "H 3.021 -1.228 0.545", "H 2.823 -0.035 1.519", "H -0.232 -2.313 1.268", "H 1.556 0.254 -0.304", "H 0.840 0.125 -1.733"], "the products' complex": ["F -0.896 -0.928 -3.380", "Si 0.086 -0.739 -2.093", "F 1.419 -0.584 -3.112", "F 0.722 -2.094 -1.447", "C 1.544 -0.832 1.658", "Cl 1.649 0.645 2.705", "F -1.253 -0.891 -1.062", "O -2.547 0.447 0.927", "O 0.377 0.780 -1.441", "O -0.540 1.916 0.633", "H 2.118 -0.635 0.747", "H 1.970 -1.667 2.225", "H -2.579 -0.027 1.775", "H -2.250 -0.213 0.265", "H 0.486 -1.004 1.431", "H -0.154 1.476 -0.222", "H 1.141 1.248 -1.815", "H 0.109 1.746 1.350", "H -1.402 1.354 0.855"], "intermediate 2": ["F -1.922 0.280 2.928", "Si -1.597 -0.001 1.352", "F 0.086 -0.089 1.777", "F -3.249 -0.065 1.005", "C -1.318 1.406 0.123", "Cl -0.184 2.718 0.678", "F -1.459 -1.560 0.824", "O 0.414 -2.413 -1.141", "O 1.893 -0.687 0.010", "O 2.135 1.438 -1.398", "H -0.888 1.000 -0.805", "H -2.256 1.913 -0.130", "H 0.724 -3.331 -1.071", "H 1.772 1.344 -2.294", "H -0.357 -2.352 -0.545", "H 1.279 -0.426 0.754", "H 1.997 0.143 -0.592", "H 1.373 -1.411 -0.513", "H 1.559 2.092 -0.961"]}, "run_times": ["search by a learned potential (OrbMol-v2) plus a model of solvation, 2 runs (11 to 19 atoms): 238 to 1,187 s each on 16 vCPUs (AMD EPYC).", "convergence of saddles, with the descents to their ends, by B3LYP-D4 in C-PCM water, in PySCF, 4 runs (19 atoms): 387 to 517 s each on 8 vCPUs (AMD EPYC).", "relaxation of the lowest candidates by B3LYP-D4 in C-PCM water, in PySCF, 5 runs (19 atoms): 35 to 487 s each on 8 vCPUs (AMD EPYC, Intel Xeon).", "vibrations by B3LYP-D4 in C-PCM water, in PySCF, 6 runs (19 atoms): 299 to 456 s each on 16 vCPUs (AMD EPYC, Intel Xeon).", "def2-TZVPD single points in PySCF, in four functionals in SMD water, and in ωB97M-V also in C-PCM and a vacuum, 12 runs (2 to 19 atoms): 11 to 504 s each on 4 vCPUs (AMD EPYC, Intel Xeon).", "search by a learned potential (OrbMol-v2) plus a model of solvation, 4 runs (2 to 8 atoms): 11 to 23 s each on 4 vCPUs (AMD EPYC, Intel Xeon).", "relaxation of the lowest candidates by B3LYP-D4 in C-PCM water, in PySCF, 5 runs (2 to 11 atoms): 12 to 117 s each on 4 vCPUs (AMD EPYC, Intel Xeon).", "vibrations by B3LYP-D4 in C-PCM water, in PySCF, 5 runs (2 to 11 atoms): 7 to 113 s each on 4 vCPUs (AMD EPYC)."]}